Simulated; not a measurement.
{"material": "amorphous SiO₂/largely crystalline HfO₂ with an oxide layer of 75% Ca and 25% Nb", "family": "dipole layers between amorphous silica and largely crystalline hafnia", "design": {"dopant": "Nb", "codopant": "Ca", "share": 75}, "added_cations_1e14_per_cm2": {"Ca": 5.44, "Nb": 1.81}, "method": "Learned potentials made this structure. NEP89 quenched the two films, and PET-MAD relaxed them, and then, with every mass set to 25 u, melted the middle of the stack at 5000 K, held it at 3200 K for 4.5 ps, cooled it to 1400 K in 9 ps and then to 100 K, and relaxed it. r²SCAN at 500 eV (PAW, Γ point, dipole correction) then relaxed it for up to 12 steps, towards 0.12 eV/Å. Atoms tagged 0 stayed where the potentials put them, and those tagged 2 moved as one body. The undoped stacks' and crystalline oxides' values were calculated beforehand in the DFT code, with the same PAW files. A threshold shift is the vacuum step of a blank, which is the same stack with a layer of HfO₂, less this stack's.", "check_against_measurements": "This method missed its check: for six elements, differences between mean shifts were 0.32 V off, where 0.25 was allowed and predicting no change gives 0.44. That supports a large change's direction, and not its size. The other quantities are unchecked. No measured shift was compared for Ca. No measured shift was compared for Nb.", "limits": "There is no silicon channel, gate metal or fixed charge, and the layer was put at the interface by hand. The potentials have no explicit long-range electrostatics. PET-MAD's energies favour large dipoles more than r²SCAN's do, so it probably exaggerates differences between layers. The slab's free faces can set its gap. The melt's height is fixed by an assumed volume for each oxide, which the added thickness mostly repeats.", "note": "This is one small glass. Its step scatters from glass to glass by 0.6 to 1.2 V, depending on the layer, so only the mean of many is a prediction. A state's shares are as the DFT code divides it among the atoms, and another division would give other shares.", "zero_of_the_shifts": "The blank only adds HfO₂ to HfO₂, which should shift nothing, yet its vacuum step lies 0.26 ± 0.05 V from that of the stack with no layer, for an unknown cause. So the zero of these shifts is unsure by about that much, and those from the blank were mostly more negative than the measured ones.", "threshold_shift_of_all_cells_V": {"mean": -0.777, "standard_error": 0.077, "cells": 128, "mean_from_the_stack_with_no_layer": -0.513}, "r2SCAN": {"vacuum_step_hafnia_less_silica_eV": -0.455, "slab_gap_eV": 3.773, "highest_filled_state_shares": {"O": 0.94, "Si": 0.0, "Hf": 0.04, "Ca": 0.0, "Nb": 0.01}, "lowest_empty_state_shares": {"O": 0.33, "Si": 0.0, "Hf": 0.06, "Ca": 0.03, "Nb": 0.58}, "threshold_shift_V": -0.572, "largest_force_left_eV_per_angstrom": 0.089, "dopants": {"Ca": {"effective_coordination_number": 4.58, "oxygen_bond_angstrom": 2.35, "share_of_its_oxygens_on_Si": 0.52, "share_of_its_oxygens_on_Hf": 0.56}, "Nb": {"effective_coordination_number": 4.25, "oxygen_bond_angstrom": 1.889, "share_of_its_oxygens_on_Si": 0.11, "share_of_its_oxygens_on_Hf": 0.67}}, "Si_O_Si_bridges": 42, "oxygens_on_one_Si": 13, "O_O_bonds": 0}, "structure_from_the_learned_potentials": {"cell_angstrom": [10.5, 10.5, 29.0], "elements": "O Si O Si O O O O O O Si O Si O O O O Si O Si O O O Si O O Si O O O O Si Si Si O O Si O Si O O O O O O O Si Si Si O Si O Si Si O Si O O O O Si O Si Si O O O O O O Si O O Hf O O O O O O O Hf O O Hf O O Hf Hf Hf Hf O O O O O Hf O O O O O Hf O Hf Hf Hf O Hf O Hf Hf O O O Hf O Hf Hf O O O O Hf O O O O O O Hf O O Hf O O Hf O O Hf Hf O O O O Ca Ca O Ca O O O Ca Ca O Nb O O Ca Nb O O O", "tags": "1000110001011011010110111001100111110001110011100010011110000100000001001121121222111222111222112121122121211221121121122122122221122211211222111111111111111111111", "positions_angstrom": [[1.613, 3.742, 9.895], [8.499, 0.38, 6.502], [6.005, 5.307, 8.095], [9.253, 5.872, 7.037], [9.294, 2.723, 11.084], [6.973, 3.712, 9.971], [2.183, 1.842, 8.283], [8.112, 10.235, 7.946], [0.698, 2.908, 6.363], [6.056, 8.924, 9.27], [9.8, 2.844, 7.21], [9.035, 5.355, 10.529], [1.057, 2.278, 9.364], [5.594, 0.103, 7.476], [3.329, 2.502, 11.465], [1.113, 1.327, 10.675], [1.512, 9.627, 7.952], [5.98, 8.042, 10.639], [10.091, 1.973, 8.546], [8.604, 6.845, 9.895], [4.335, 4.136, 9.744], [7.318, 10.379, 5.49], [6.917, 0.747, 9.981], [3.052, 3.924, 10.681], [8.268, 1.025, 12.863], [7.854, 5.862, 6.205], [1.434, 7.113, 6.188], [3.096, 10.381, 11.763], [2.663, 8.562, 9.913], [1.994, 0.681, 5.923], [9.397, 4.352, 7.576], [2.125, 9.077, 11.361], [2.28, 1.301, 11.856], [0.637, 1.874, 14.495], [6.467, 7.835, 17.838], [4.663, 7.124, 11.138], [5.011, 2.874, 6.288], [5.503, 6.865, 5.987], [4.252, 7.87, 5.995], [7.022, 6.824, 10.299], [2.307, 7.703, 12.247], [1.787, 1.643, 13.33], [9.069, 6.907, 8.301], [4.816, 9.271, 5.279], [9.276, 8.073, 10.632], [2.969, 5.152, 11.737], [8.234, 4.008, 10.927], [2.5, 8.381, 8.343], [2.096, 2.129, 6.679], [8.59, 2.023, 6.48], [3.549, 6.621, 12.203], [5.71, 4.23, 5.706], [5.738, 3.947, 8.971], [5.938, 6.603, 16.727], [7.771, 3.787, 12.518], [8.853, 2.529, 12.713], [10.03, 2.857, 13.754], [1.685, 7.072, 7.808], [0.053, 6.23, 6.07], [9.991, 10.393, 6.196], [1.025, 9.971, 6.422], [4.008, 6.546, 13.758], [6.66, 10.376, 8.658], [6.28, 5.552, 6.494], [3.852, 8.416, 7.462], [5.303, 1.534, 5.405], [3.381, 3.003, 6.253], [5.571, 2.79, 7.832], [1.128, 8.597, 5.593], [0.646, 9.539, 11.665], [5.718, 0.02, 5.853], [2.946, 6.941, 5.502], [1.69, 2.261, 18.634], [9.79, 9.5, 19.541], [6.436, 9.214, 21.901], [1.158, 10.345, 20.155], [8.238, 5.197, 20.073], [6.433, 3.968, 21.902], [10.29, 4.302, 18.296], [8.186, 3.642, 23.713], [8.186, 8.893, 23.714], [4.684, 5.082, 22.196], [5.216, 1.968, 14.182], [2.943, 7.456, 17.867], [9.928, 6.168, 19.301], [9.934, 9.216, 21.898], [1.192, 1.199, 23.661], [8.184, 10.33, 22.188], [1.459, 3.794, 17.392], [2.822, 0.996, 19.53], [8.535, 10.287, 14.835], [9.938, 1.241, 21.707], [4.686, 1.199, 23.66], [2.932, 3.969, 21.903], [4.488, 2.256, 19.457], [1.685, 8.245, 15.652], [4.686, 10.329, 22.189], [8.438, 8.56, 13.833], [1.183, 3.639, 23.721], [7.737, 1.613, 15.773], [8.488, 7.8, 19.687], [6.435, 6.492, 21.711], [2.934, 7.745, 23.292], [3.134, 4.588, 18.319], [2.934, 2.492, 23.288], [5.148, 3.858, 18.34], [9.935, 2.495, 23.289], [1.381, 2.578, 15.726], [3.086, 6.811, 15.723], [1.18, 8.892, 23.715], [1.185, 5.08, 22.195], [1.359, 9.02, 17.42], [5.806, 0.175, 17.632], [2.937, 1.246, 21.7], [0.524, 7.933, 18.945], [3.133, 6.221, 19.548], [4.681, 3.64, 23.716], [6.721, 6.726, 19.606], [4.689, 8.929, 18.126], [9.938, 3.964, 21.902], [8.178, 1.202, 23.658], [9.39, 6.488, 17.348], [1.191, 6.452, 23.664], [1.184, 10.332, 22.187], [10.406, 10.296, 17.896], [2.939, 6.495, 21.708], [2.933, 9.22, 21.906], [9.934, 6.491, 21.711], [8.187, 6.451, 23.666], [6.369, 10.138, 14.806], [6.245, 1.05, 19.47], [6.433, 1.242, 21.702], [4.686, 8.889, 23.714], [6.436, 7.743, 23.293], [1.256, 5.548, 20.085], [2.962, 10.146, 17.917], [9.935, 7.748, 23.29], [4.842, 5.153, 20.078], [4.835, 7.949, 16.156], [6.433, 2.494, 23.286], [8.187, 5.081, 22.193], [4.685, 6.449, 23.67], [4.655, 10.273, 19.999], [6.936, 2.786, 18.853], [4.774, 7.634, 19.676], [3.895, 3.729, 14.955], [6.09, 8.077, 13.983], [6.449, 5.488, 17.974], [10.206, 7.717, 12.698], [7.053, 6.597, 15.504], [4.891, 2.7, 16.693], [2.148, 5.107, 15.89], [9.227, 10.416, 10.631], [5.988, 0.726, 12.184], [6.205, 8.999, 11.912], [8.914, 7.19, 15.722], [4.75, 5.509, 16.283], [10.042, 6.469, 14.538], [9.132, 2.889, 19.567], [5.962, 1.278, 15.769], [8.128, 0.175, 19.98], [9.012, 8.998, 16.279], [10.414, 0.484, 14.793]]}, "structure_after_r2SCAN": {"cell_angstrom": [10.5, 10.5, 29.0], "elements": "O Si O Si O O O O O O Si O Si O O O O Si O Si O O O Si O O Si O O O O Si Si Si O O Si O Si O O O O O O O Si Si Si O Si O Si Si O Si O O O O Si O Si Si O O O O O O Si O O Hf O O O O O O O Hf O O Hf O O Hf Hf Hf Hf O O O O O Hf O O O O O Hf O Hf Hf Hf O Hf O Hf Hf O O O Hf O Hf Hf O O O O Hf O O O O O O Hf O O Hf O O Hf O O Hf Hf O O O O Ca Ca O Ca O O O Ca Ca O Nb O O Ca Nb O O O", "tags": "1000110001011011010110111001100111110001110011100010011110000100000001001121121222111222111222112121122121211221121121122122122221122211211222111111111111111111111", "positions_angstrom": [[1.575, 3.765, 9.826], [8.499, 0.38, 6.502], [6.005, 5.307, 8.095], [9.253, 5.872, 7.037], [9.359, 2.718, 10.977], [6.968, 3.714, 9.978], [2.183, 1.842, 8.283], [8.112, 10.235, 7.946], [0.698, 2.908, 6.363], [6.105, 8.885, 9.187], [9.8, 2.844, 7.21], [9.066, 5.328, 10.528], [1.045, 2.279, 9.358], [5.594, 0.103, 7.476], [3.358, 2.572, 11.377], [1.157, 1.34, 10.672], [1.512, 9.627, 7.952], [5.992, 7.966, 10.52], [10.091, 1.973, 8.546], [8.641, 6.809, 9.887], [4.315, 4.179, 9.675], [7.318, 10.379, 5.49], [6.893, 0.74, 9.973], [3.02, 3.967, 10.588], [8.438, 0.891, 12.664], [7.854, 5.862, 6.205], [1.434, 7.113, 6.188], [3.214, 10.424, 11.649], [2.72, 8.544, 9.894], [1.994, 0.681, 5.923], [9.397, 4.352, 7.576], [2.254, 9.1, 11.346], [2.384, 1.329, 11.781], [0.76, 1.74, 14.371], [6.799, 7.614, 17.568], [4.673, 7.025, 10.893], [5.011, 2.874, 6.288], [5.503, 6.865, 5.987], [4.252, 7.87, 5.995], [7.065, 6.776, 10.245], [2.513, 7.765, 12.261], [2.0, 1.624, 13.292], [9.069, 6.907, 8.301], [4.816, 9.271, 5.279], [9.327, 8.037, 10.6], [2.883, 5.22, 11.597], [8.267, 3.969, 10.906], [2.5, 8.381, 8.343], [2.096, 2.129, 6.679], [8.59, 2.023, 6.48], [3.65, 6.592, 12.068], [5.71, 4.23, 5.706], [5.738, 3.947, 8.971], [6.253, 6.374, 16.482], [7.859, 3.675, 12.495], [8.965, 2.422, 12.603], [10.168, 2.727, 13.616], [1.685, 7.072, 7.808], [0.053, 6.23, 6.07], [9.991, 10.393, 6.196], [1.025, 9.971, 6.422], [4.258, 6.387, 13.546], [6.66, 10.376, 8.658], [6.28, 5.552, 6.494], [3.852, 8.416, 7.462], [5.303, 1.534, 5.405], [3.381, 3.003, 6.253], [5.571, 2.79, 7.832], [1.128, 8.597, 5.593], [0.754, 9.496, 11.608], [5.718, 0.02, 5.853], [2.946, 6.941, 5.502], [2.021, 2.1, 18.478], [10.129, 9.295, 19.271], [6.794, 8.991, 21.623], [1.539, 10.101, 19.87], [8.564, 4.981, 19.802], [6.791, 3.744, 21.624], [10.591, 4.114, 18.083], [8.544, 3.418, 23.435], [8.543, 8.67, 23.436], [5.041, 4.859, 21.918], [5.444, 1.778, 13.997], [3.263, 7.269, 17.632], [10.258, 5.966, 19.061], [10.292, 8.993, 21.62], [1.55, 0.976, 23.383], [8.542, 10.107, 21.91], [1.762, 3.611, 17.221], [3.174, 0.787, 19.268], [8.762, 10.063, 14.636], [10.295, 1.018, 21.429], [5.044, 0.976, 23.382], [3.29, 3.746, 21.625], [4.849, 2.036, 19.215], [1.992, 8.049, 15.423], [5.044, 10.106, 21.911], [8.658, 8.354, 13.617], [1.54, 3.416, 23.443], [8.016, 1.438, 15.527], [8.812, 7.601, 19.444], [6.793, 6.269, 21.433], [3.292, 7.522, 23.014], [3.496, 4.393, 18.071], [3.292, 2.269, 23.01], [5.491, 3.641, 18.113], [10.293, 2.272, 23.011], [1.416, 2.368, 15.675], [3.374, 6.601, 15.534], [1.538, 8.669, 23.437], [1.542, 4.857, 21.917], [1.711, 8.846, 17.183], [6.147, -0.033, 17.367], [3.295, 1.022, 21.422], [0.829, 7.729, 18.649], [3.492, 6.009, 19.293], [5.038, 3.416, 23.438], [7.073, 6.503, 19.341], [5.027, 8.721, 17.885], [10.296, 3.741, 21.624], [8.535, 0.979, 23.38], [9.672, 6.271, 17.109], [1.549, 6.229, 23.386], [1.541, 10.109, 21.909], [10.747, 10.113, 17.635], [3.297, 6.272, 21.43], [3.291, 8.997, 21.628], [10.292, 6.268, 21.433], [8.544, 6.228, 23.388], [6.606, 9.959, 14.578], [6.6, 0.837, 19.217], [6.791, 1.019, 21.424], [5.044, 8.666, 23.436], [6.793, 7.52, 23.015], [1.61, 5.355, 19.798], [3.324, 9.973, 17.628], [10.293, 7.524, 23.012], [5.21, 4.935, 19.813], [5.147, 7.728, 15.906], [6.79, 2.271, 23.008], [8.544, 4.858, 21.915], [5.043, 6.226, 23.392], [5.016, 10.04, 19.719], [7.287, 2.552, 18.56], [5.12, 7.413, 19.42], [4.216, 3.564, 14.728], [6.336, 7.865, 13.816], [6.784, 5.263, 17.704], [10.446, 7.539, 12.517], [7.358, 6.353, 15.25], [5.157, 2.491, 16.472], [2.463, 4.875, 15.659], [9.308, 10.326, 10.628], [6.096, 0.572, 12.154], [6.188, 8.872, 11.82], [9.194, 6.985, 15.498], [5.059, 5.298, 16.033], [10.34, 6.283, 14.316], [9.49, 2.634, 19.299], [6.244, 1.088, 15.58], [8.476, -0.022, 19.699], [9.258, 8.799, 16.071], [10.61, 0.295, 14.524]]}, "run_times": ["melt and quench of 2 cells with the learned potential PET-MAD, 64 runs (163 atoms): 3,437 to 7,328 s each on 4 vCPUs (AMD EPYC).", "r²SCAN relaxation, 128 runs (163 atoms): 124 to 927 s each on 16 vCPUs (AMD EPYC, Intel Xeon).", "HSE06 single point, 4 runs (163 atoms): 582 to 1,084 s each on 16 vCPUs (AMD EPYC, Intel Xeon)."]}